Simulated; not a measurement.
{"formula": "NpZr2F11", "space_group": "Ibam", "property": "Bader charges", "method": {"name": "r²SCAN+U (U = 1 eV on Np), with Bader's analysis of the density", "program": "our DFT code", "known_error": "In our tests on over 100 crystals, our DFT code's and VASP's mean charges of an element differed by 0.01 e in the median, and by about 0.3 e at most, in perchlorates, where our DFT code's match a calculation with all the electrons."}, "notes": ["A Bader charge is not an oxidation state: in a salt it's usually smaller, and in an alloy it also counts how the atoms share the space.", "Our own script averages the atoms' charges, and gives any maximum of the density on a bond between two like atoms of a non-metal or metalloid to those atoms.", "The values leave out spin–orbit coupling.", "The remaining notes are on the crystal's structure and ground state.", "The ground state's moments on neptunium are the spins alone, without the orbital moments that spin–orbit coupling brings. The real moments on neptunium, and their order, may be quite different, or they may vanish.", "With spin–orbit coupling a gap in r²SCAN+U is usually too narrow, so it needn't be nearer the real one than the gap without.", "r²SCAN+U can choose the wrong magnetic order, or give one to a crystal that really has none."], "caution": "The crystal's structure or ground state is in some doubt; see the notes after the results.", "values": {"mean_charges_e": {"Np": 2.46, "Zr": 2.92, "F": -0.75}, "mean_basin_volumes_Å3": {"Np": 18.1, "Zr": 9.7, "F": 15.0}}, "structure": {"cell": {"a": 7.811, "b": 10.13, "c": 11.032}, "sites": [["Np", "4a", 0, 0, 0.25], ["Zr", "8j", 0.1322, 0.3195, 0], ["F", "4d", 0.5, 0, 0], ["F", "8j", 0.1301, 0.7198, 0], ["F", "16k", 0.1031, 0.186, 0.1362], ["F", "16k", 0.2369, 0.0771, 0.3712]], "relaxed_in": "r²SCAN+U (U = 1 eV on Np)", "starting_structure": "a calculated one from the Alexandria database"}, "ground_state": {"method": "r²SCAN+U", "program": "our DFT code", "energy_above_hull_meV_per_atom": 20, "magnetic_order": "ferromagnetic", "kind_of_order_is_decided_in_this_method": false}, "notes_on_the_results": {"notes": ["The basins leave out 7% of the cell, where the density is under 0.001 electrons per bohr³.", "The remaining notes are on the crystal's structure and ground state.", "The magnetic order is undecided, since the lowest states are too close to rank with confidence.", "An order of the f orbitals shifts atoms by up to 0.02 Å, which is averaged out in the structure that is given."]}, "run_times": {"this_property": ["Our DFT code, r²SCAN+U single point with Bader charges (28 atoms, 96 k-points, spin-polarised): 1.7 min on 16 vCPUs (Intel Xeon)."]}}